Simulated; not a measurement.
{"formula": "Dy2Mo2O7", "space_group": "I4_1/a", "property": "infrared spectrum", "method": {"name": "r²SCAN+U (U = 2.7 eV on Mo), from the harmonic vibrations at Γ and the Born charges, with those charges from Berry phases, and with the electronic permittivity in HSE06", "program": "our DFT code", "known_error": "In our tests of r²SCAN on 200 measured infrared and Raman lines of 41 crystals, half of the frequencies were within 1.6% and nine in ten within 7%, soft ones worst, but no intensity was compared with a measurement; none of those tests used our PAW files with 4f in the core or was on a magnet."}, "notes": ["In our tests HSE06's electronic permittivity was 5% below the measured one in MnO, and 7 to 25% below PBEsol+U's in four oxides.", "By symmetry, the optical modes are 4Ag + 5Bg + 6Eg, seen in Raman spectra alone; 10Au + 11Eu, seen in infrared spectra alone; and 10Bu, seen in neither.", "Only a few kinds of bond are examined in naming a mode's motion, so it may also stretch others.", "The lines are at their harmonic, transverse frequencies. Stability away from Γ wasn't calculated. Intensities are areas, averaged over directions and for a mole of the formula as it's written. A relative one has the largest as 100, and is null where symmetry forbids the line. Brackets give the direction of the field that is absorbed. Only the main shares of the kinetic energy are given.", "The remaining notes are on the crystal's structure and ground state.", "Dy is calculated as trivalent, with its 4f electrons held in the core, so their moment and levels are left out. Its PAW file is pslibrary's, regenerated with an added f projector that was set by agreement with VASP.", "The gap in r²SCAN+U may be too narrow, but a U on Mo or W can also open a gap in a crystal that is really a metal.", "r²SCAN+U can choose the wrong magnetic order, or give one to a crystal that really has none.", "With a U, an order of the d orbitals can distort a crystal far more than it really does."], "values": {"infrared_active_lines": 21, "strongest_line_cm-1": 380, "its_intensity_km_per_mol": 2969, "total_intensity_km_per_mol": 12850, "highest_polar_longitudinal_frequency_cm-1": 684, "lines": [{"frequency_cm-1": 48, "symmetry": "Eu (⊥ c)", "relative_intensity": 2, "raman_active": false, "kinetic_energy": "Dy 96%"}, {"frequency_cm-1": 51, "symmetry": "Bu", "relative_intensity": null, "raman_active": false, "kinetic_energy": "Dy 99%"}, {"frequency_cm-1": 73, "symmetry": "Au (∥ c)", "relative_intensity": 7, "raman_active": false, "kinetic_energy": "Dy 84%"}, {"frequency_cm-1": 83, "symmetry": "Bu", "relative_intensity": null, "raman_active": false, "kinetic_energy": "Dy 88%"}, {"frequency_cm-1": 101, "symmetry": "Eu (⊥ c)", "relative_intensity": 13, "raman_active": false, "kinetic_energy": "Dy 54%, Mo 31%"}, {"frequency_cm-1": 105, "symmetry": "Au (∥ c)", "relative_intensity": 5, "raman_active": false, "kinetic_energy": "Dy 51%, Mo 36%"}, {"frequency_cm-1": 130, "symmetry": "Eu (⊥ c)", "relative_intensity": 2, "raman_active": false, "kinetic_energy": "Dy 69%, Mo 24%"}, {"frequency_cm-1": 131, "symmetry": "Au (∥ c)", "relative_intensity": 0, "raman_active": false, "kinetic_energy": "Dy 86%"}, {"frequency_cm-1": 156, "symmetry": "Eu (⊥ c)", "relative_intensity": 3, "raman_active": false, "kinetic_energy": "Mo 75%, Dy 15%"}, {"frequency_cm-1": 160, "symmetry": "Bu", "relative_intensity": null, "raman_active": false, "kinetic_energy": "Mo 75%, O 24%"}, {"frequency_cm-1": 172, "symmetry": "Au (∥ c)", "relative_intensity": 3, "raman_active": false, "kinetic_energy": "O 50%, Mo 45%"}, {"frequency_cm-1": 209, "symmetry": "Bu", "relative_intensity": null, "raman_active": false, "kinetic_energy": "Mo 58%, O 33%"}, {"frequency_cm-1": 216, "symmetry": "Eg", "relative_intensity": null, "raman_active": true, "kinetic_energy": "O 100%"}, {"frequency_cm-1": 226, "symmetry": "Bu", "relative_intensity": null, "raman_active": false, "kinetic_energy": "Dy 81%"}, {"frequency_cm-1": 228, "symmetry": "Eu (⊥ c)", "relative_intensity": 20, "raman_active": false, "kinetic_energy": "Mo 51%, O 48%"}, {"frequency_cm-1": 242, "symmetry": "Au (∥ c)", "relative_intensity": 5, "raman_active": false, "kinetic_energy": "Mo 66%, O 26%"}, {"frequency_cm-1": 251, "symmetry": "Ag", "relative_intensity": null, "raman_active": true, "kinetic_energy": "O 100%"}, {"frequency_cm-1": 258, "symmetry": "Eu (⊥ c)", "relative_intensity": 2, "raman_active": false, "kinetic_energy": "O 77%, Mo 20%"}, {"frequency_cm-1": 272, "symmetry": "Au (∥ c)", "relative_intensity": 0, "raman_active": false, "kinetic_energy": "O 87%"}, {"frequency_cm-1": 302, "symmetry": "Bg", "relative_intensity": null, "raman_active": true, "kinetic_energy": "O 100%"}, {"frequency_cm-1": 305, "symmetry": "Bu", "relative_intensity": null, "raman_active": false, "kinetic_energy": "Mo 89%"}, {"frequency_cm-1": 315, "symmetry": "Eu (⊥ c)", "relative_intensity": 31, "raman_active": false, "kinetic_energy": "O 74%, Mo 23%"}, {"frequency_cm-1": 329, "symmetry": "Eg", "relative_intensity": null, "raman_active": true, "kinetic_energy": "O 100%"}, {"frequency_cm-1": 331, "symmetry": "Ag", "relative_intensity": null, "raman_active": true, "kinetic_energy": "O 100%"}, {"frequency_cm-1": 337, "symmetry": "Bu", "relative_intensity": null, "raman_active": false, "kinetic_energy": "O 83%"}, {"frequency_cm-1": 360, "symmetry": "Au (∥ c)", "relative_intensity": 66, "raman_active": false, "kinetic_energy": "O 56%, Mo 36%"}, {"frequency_cm-1": 368, "symmetry": "Bg", "relative_intensity": null, "raman_active": true, "kinetic_energy": "O 100%"}, {"frequency_cm-1": 380, "symmetry": "Eu (⊥ c)", "relative_intensity": 100, "raman_active": false, "kinetic_energy": "O 80%, Mo 15%"}, {"frequency_cm-1": 393, "symmetry": "Bu", "relative_intensity": null, "raman_active": false, "kinetic_energy": "O 84%"}, {"frequency_cm-1": 407, "symmetry": "Bg", "relative_intensity": null, "raman_active": true, "kinetic_energy": "O 100%"}, {"frequency_cm-1": 411, "symmetry": "Eg", "relative_intensity": null, "raman_active": true, "kinetic_energy": "O 100%"}, {"frequency_cm-1": 435, "symmetry": "Au (∥ c)", "relative_intensity": 5, "raman_active": false, "kinetic_energy": "O 80%, Mo 17%"}, {"frequency_cm-1": 447, "symmetry": "Bu", "relative_intensity": null, "raman_active": false, "kinetic_energy": "O 62%, Mo 37%", "motion": "stretches Mo–O"}, {"frequency_cm-1": 450, "symmetry": "Eu (⊥ c)", "relative_intensity": 59, "raman_active": false, "kinetic_energy": "O 83%, Mo 16%", "motion": "stretches Mo–O"}, {"frequency_cm-1": 465, "symmetry": "Au (∥ c)", "relative_intensity": 15, "raman_active": false, "kinetic_energy": "O 65%, Mo 34%", "motion": "stretches Mo–O"}, {"frequency_cm-1": 506, "symmetry": "Ag", "relative_intensity": null, "raman_active": true, "kinetic_energy": "O 100%"}, {"frequency_cm-1": 536, "symmetry": "Eu (⊥ c)", "relative_intensity": 59, "raman_active": false, "kinetic_energy": "O 91%", "motion": "stretches Mo–O"}, {"frequency_cm-1": 546, "symmetry": "Au (∥ c)", "relative_intensity": 33, "raman_active": false, "kinetic_energy": "O 90%", "motion": "stretches Mo–O"}, {"frequency_cm-1": 551, "symmetry": "Eg", "relative_intensity": null, "raman_active": true, "kinetic_energy": "O 100%"}, {"frequency_cm-1": 552, "symmetry": "Bg", "relative_intensity": null, "raman_active": true, "kinetic_energy": "O 100%"}, {"frequency_cm-1": 577, "symmetry": "Eg", "relative_intensity": null, "raman_active": true, "kinetic_energy": "O 100%", "motion": "stretches Mo–O"}, {"frequency_cm-1": 609, "symmetry": "Bu", "relative_intensity": null, "raman_active": false, "kinetic_energy": "O 97%", "motion": "stretches Mo–O"}, {"frequency_cm-1": 611, "symmetry": "Ag", "relative_intensity": null, "raman_active": true, "kinetic_energy": "O 100%", "motion": "stretches Mo–O"}, {"frequency_cm-1": 613, "symmetry": "Eu (⊥ c)", "relative_intensity": 2, "raman_active": false, "kinetic_energy": "O 97%", "motion": "stretches Mo–O"}, {"frequency_cm-1": 741, "symmetry": "Bg", "relative_intensity": null, "raman_active": true, "kinetic_energy": "O 100%", "motion": "stretches Mo–O"}, {"frequency_cm-1": 744, "symmetry": "Eg", "relative_intensity": null, "raman_active": true, "kinetic_energy": "O 100%", "motion": "stretches Mo–O"}]}, "structure": {"origin_choice": 2, "cell": {"a": 7.279, "c": 10.265}, "sites": [["Dy", "8c", 0, 0, 0], ["Mo", "8d", 0, 0, 0.5], ["O", "4a", 0, 0.25, 0.125], ["O", "8e", 0, 0.25, 0.4124], ["O", "16f", 0.211, 0.0335, 0.633]], "relaxed_in": "r²SCAN+U (U = 2.7 eV on Mo)", "starting_structure": "a calculated one from the Materials Project"}, "ground_state": {"method": "r²SCAN+U", "program": "our DFT code", "energy_above_hull_meV_per_atom": 0, "magnetic_order_without_4f_moments": "ferromagnetic"}, "notes_on_the_results": {"notes": ["The Born charges, as means over directions and each element's atoms, are 3.98 for Dy, 5.39 for Mo and −2.68 for O. A line's dipole needn't follow from the mean Born charges, since their principal values run from 3.92 to 6.49 for Mo and from −4.25 to −1.74 for O.", "The remaining notes are on the crystal's structure and ground state.", "The crystal's relaxation began in space group Fd-3m with 22 atoms in the primitive cell, and didn't keep that symmetry.", "The gap depends on the magnetic order: on the k-points of the final runs in r²SCAN+U, an order with opposed spins at +9.0 meV per Mo has a gap about 0.3 eV wider than the given order's."]}, "run_times": {"this_property": ["Our DFT code, r²SCAN+U finite-difference Γ-point phonons with their ground state (22 atoms, 108 k-points, spin-polarised): 20 min on 16 vCPUs (Intel Xeon).", "Our DFT code, r²SCAN+U single point with Berry-phase polarisation, 18 runs (22 atoms, 5×5×5 k-mesh, spin-polarised): 8 to 94 s each on 16 vCPUs (Intel Xeon), summing to 19 min.", "Our DFT code, HSE06 single point (22 atoms, 3×3×3 k-mesh, spin-polarised): 2.2 min on 16 vCPUs (Intel Xeon).", "Our DFT code, HSE06 DFPT permittivity and Born charges with their ground state (22 atoms, 3×3×3 k-mesh, 4×4×4 k-mesh for the field's response in a reduced basis, 2×2×2 k-mesh for the exact exchange in that response, spin-polarised): 57 min on 32 vCPUs (Intel Xeon).", "Together these used 41 vCPU-hours."]}}